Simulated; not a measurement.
{"series": "Hf on Ge's site in different crystals", "what_changes": "the host, in order of its band gap", "about": "These values are gathered from the members' own records, and the series may have further members that aren't given here. A pair of members is compared in the methods that have both. The methods disagree on it if two put it in opposite orders, each by more than any stated margin, and it's otherwise too close to tell if one is within that margin. Signs are counted likewise. A percentage is null where the mean size is within the margin. Agreement between methods doesn't show that they're right.", "quantities": [{"quantity": "the donor level, at which it stops being positive, in eV below the conduction-band bottom", "methods_and_checks": ["Each member is one guest atom in a supercell at one k-point, corrected for the cell's size, and usually by a larger cell in r²SCAN, which in narrow gaps has four. With VASP its structures were searched for in PBEsol and relaxed in r²SCAN, with rVV10 where that is named. The hybrids HSE06 and DD-RSH-CAM, in our DFT code, start mainly from those and from each other's, and r²SCAN's levels are set against HSE06's band edges, so the three aren't independent. Spin–orbit coupling is left out. Where an element has several sites, members may be on different ones. A value that isn't settled is left out, and the members' own records have further doubts. On 104 measured levels r²SCAN was 14% of the gap off on average, which passed our mark. It missed on 3d metals on a site and in Ge. On 105 measured levels HSE06 was 13% of the gap off on average, which passed our mark. It missed on 3d metals on a site, on interstitials and in Ge. On 98 measured levels DD-RSH-CAM was 16% of the gap off on average, which passed our mark. It missed on 3d metals on a site, on interstitials, in Ge, on single acceptors, on interstitial hydrogen and on 3d metals. The tests of the method as it's run here weren't blind: the calculation, and our rules for which values count, were refined after results on those cases had been seen, though nothing was fitted to them. In earlier blind tests against measurement, all three passed our mark on hydrogen and missed it on single donors, and r²SCAN passed it on 3d metals and missed it on single acceptors. A level in the gap is never negative, so the tally of signs says nothing here."], "members": [{"member": "Ge (Fd-3m)", "note": "None is counted, though there may be one, in each method. It was also given starting structures that our other runs suggested, which other members may have lacked."}, {"member": "GeTe (R3m)", "note": "A hydrogen-like model gives it in each method.", "r²SCAN+rVV10": 0.0, "HSE06": 0.0, "DD-RSH-CAM": 0.0}, {"member": "GeSi3 (P-4m2)", "note": "None was found in each method."}, {"member": "GeSi (F-43m)", "note": "None was found in each method. It was also given starting structures that our other runs suggested, which other members may have lacked."}, {"member": "GeSe (Pnma)", "note": "A spread carrier makes it less sure in HSE06 and DD-RSH-CAM. It isn't settled in r²SCAN+rVV10.", "HSE06": 0.18, "DD-RSH-CAM": 0.19}, {"member": "Ge4Se3S (P-1)", "r²SCAN+rVV10": 0.47, "HSE06": 0.37, "DD-RSH-CAM": 0.32}, {"member": "Ge4SeS3 (P-1)", "note": "A spread carrier makes it less sure in HSE06 and DD-RSH-CAM.", "r²SCAN+rVV10": 0.34, "HSE06": 0.42, "DD-RSH-CAM": 0.44}, {"member": "GeSe2 (I-42d)", "note": "It is (+2/0) in DD-RSH-CAM. None is counted, though there may be one, in r²SCAN+rVV10 and HSE06.", "DD-RSH-CAM": 2.77}, {"member": "GeO2 (P4_2/mnm)", "note": "None was found in r²SCAN and HSE06. None is counted, though there may be one, in DD-RSH-CAM."}, {"member": "GeO2 (P3_121)", "note": "It rests on a trapped carrier's orbital in r²SCAN. It isn't settled in HSE06 and DD-RSH-CAM.", "r²SCAN": 4.47}], "agreement": {"margin": 0.05, "all methods": {"on_each_member's_sign": {"agree": 3, "disagree": 0, "too_close_to_tell": 1}, "on_each_pair's_order": {"agree": 5, "disagree": 1}}, "HSE06 against DD-RSH-CAM": {"on_each_member's_sign": {"agree": 3, "disagree": 0, "too_close_to_tell": 1}, "on_each_pair's_order": {"agree": 5, "disagree": 0, "too_close_to_tell": 1}, "mean_difference": 0.005, "mean_absolute_difference_as_percent_of_the_mean_size": 8.4, "mean_absolute_difference_in_changes_between_members_as_percent_of_their_mean_size": 15.2}, "r²SCAN+rVV10 against DD-RSH-CAM": {"on_each_member's_sign": {"agree": 2, "disagree": 0, "too_close_to_tell": 1}, "on_each_pair's_order": {"agree": 2, "disagree": 1}, "mean_difference": 0.0167, "mean_absolute_difference_as_percent_of_the_mean_size": 32.9, "mean_absolute_difference_in_changes_between_members_as_percent_of_their_mean_size": 56.8}}}, {"quantity": "the acceptor level, at which it turns negative, in eV above the valence-band top", "methods_and_checks": ["Each member is one guest atom in a supercell at one k-point, corrected for the cell's size, and usually by a larger cell in r²SCAN, which in narrow gaps has four. With VASP its structures were searched for in PBEsol and relaxed in r²SCAN, with rVV10 where that is named. The hybrids HSE06 and DD-RSH-CAM, in our DFT code, start mainly from those and from each other's, and r²SCAN's levels are set against HSE06's band edges, so the three aren't independent. Spin–orbit coupling is left out. Where an element has several sites, members may be on different ones. A value that isn't settled is left out, and the members' own records have further doubts. On 104 measured levels r²SCAN was 14% of the gap off on average, which passed our mark. It missed on 3d metals on a site and in Ge. On 105 measured levels HSE06 was 13% of the gap off on average, which passed our mark. It missed on 3d metals on a site, on interstitials and in Ge. On 98 measured levels DD-RSH-CAM was 16% of the gap off on average, which passed our mark. It missed on 3d metals on a site, on interstitials, in Ge, on single acceptors, on interstitial hydrogen and on 3d metals. The tests of the method as it's run here weren't blind: the calculation, and our rules for which values count, were refined after results on those cases had been seen, though nothing was fitted to them. In earlier blind tests against measurement, all three passed our mark on hydrogen and missed it on single donors, and r²SCAN passed it on 3d metals and missed it on single acceptors. A level in the gap is never negative, so the tally of signs says nothing here."], "members": [{"member": "Ge (Fd-3m)", "note": "None is counted, though there may be one, in r²SCAN and HSE06. It was also given starting structures that our other runs suggested, which other members may have lacked.", "DD-RSH-CAM": 0.65}, {"member": "GeTe (R3m)", "note": "None is counted, though there may be one, in each method."}, {"member": "GeSi3 (P-4m2)", "note": "None was found in each method."}, {"member": "GeSi (F-43m)", "note": "None was found in HSE06. It was also given starting structures that our other runs suggested, which other members may have lacked.", "r²SCAN": 1.07, "DD-RSH-CAM": 1.0}, {"member": "GeSe (Pnma)", "note": "None is counted, though there may be one, in each method."}, {"member": "Ge4Se3S (P-1)", "note": "None is counted, though there may be one, in each method."}, {"member": "Ge4SeS3 (P-1)", "note": "None is counted, though there may be one, in each method."}, {"member": "GeSe2 (I-42d)", "note": "It is (0/−2) in each method.", "r²SCAN+rVV10": 1.73, "HSE06": 1.81, "DD-RSH-CAM": 2.06}, {"member": "GeO2 (P4_2/mnm)", "note": "None was found in r²SCAN and HSE06. None is counted, though there may be one, in DD-RSH-CAM."}]}, {"quantity": "formation energy from the elements at 0 K, with the Fermi level in mid-gap, in eV", "methods_and_checks": ["The guest comes from its element at 0 K, and any atom that it replaces returns to its own, so no compound limits their chemical potentials. The Fermi level is in the middle of HSE06's gap, and each method has its own lowest charge there. The elements have r²SCAN's structures and magnetic orders in each method, but for weak moments and moves worth under 0.05 eV, and any change that r²SCAN found in a larger supercell is added in each. Unless it's noted otherwise, the r²SCAN and rev-vdW-DF2 values are VASP's, shifted by our DFT code's difference from it on single points in r²SCAN. The HSE06 value comes from the same code and supercells as its levels, with no dispersion forces. The rev-vdW-DF2 value comes from single points in VASP on r²SCAN's structures and spins, at each charge within 0.5 eV of the lowest in r²SCAN. HSE06's and rev-vdW-DF2's formation energies haven't been checked against measurements."], "members": [{"member": "Ge (Fd-3m)", "note": "HSE06's value rests on elemental Hf, and a hybrid is poorly suited to a metal with partly filled d bands. It was also given starting structures that our other runs suggested, which other members may have lacked.", "r²SCAN": 1.75, "HSE06": 1.96, "rev-vdW-DF2": 2.0}, {"member": "GeTe (R3m)", "note": "HSE06's value rests on elemental Hf, and a hybrid is poorly suited to a metal with partly filled d bands.", "r²SCAN+rVV10": -0.92, "HSE06": -0.98, "rev-vdW-DF2": -0.48}, {"member": "GeSi3 (P-4m2)", "note": "HSE06's value rests on elemental Hf, and a hybrid is poorly suited to a metal with partly filled d bands.", "r²SCAN": 2.37, "HSE06": 2.48, "rev-vdW-DF2": 2.5}, {"member": "GeSi (F-43m)", "note": "HSE06's value rests on elemental Hf, and a hybrid is poorly suited to a metal with partly filled d bands. It was also given starting structures that our other runs suggested, which other members may have lacked.", "r²SCAN": 2.36, "HSE06": 2.48, "rev-vdW-DF2": 2.47}, {"member": "GeSe (Pnma)", "note": "HSE06's value rests on elemental Hf, and a hybrid is poorly suited to a metal with partly filled d bands.", "r²SCAN+rVV10": -1.02, "HSE06": -1.19, "rev-vdW-DF2": -0.83}, {"member": "Ge4Se3S (P-1)", "note": "The charge in mid-gap is +1 in r²SCAN+rVV10, +2 in HSE06, +2 in rev-vdW-DF2. HSE06's value rests on elemental Hf, and a hybrid is poorly suited to a metal with partly filled d bands.", "r²SCAN+rVV10": -1.0, "HSE06": -1.12, "rev-vdW-DF2": -0.84}, {"member": "Ge4SeS3 (P-1)", "note": "HSE06's value rests on elemental Hf, and a hybrid is poorly suited to a metal with partly filled d bands.", "r²SCAN+rVV10": -1.33, "HSE06": -1.43, "rev-vdW-DF2": -0.98}, {"member": "GeSe2 (I-42d)", "note": "HSE06's value rests on elemental Hf, and a hybrid is poorly suited to a metal with partly filled d bands.", "r²SCAN+rVV10": -2.22, "HSE06": -2.12, "rev-vdW-DF2": -1.87}, {"member": "GeO2 (P4_2/mnm)", "note": "HSE06's value rests on elemental Hf, and a hybrid is poorly suited to a metal with partly filled d bands. The shift of VASP's values is 0.20 eV upwards.", "r²SCAN": -4.67, "HSE06": -4.6, "rev-vdW-DF2": -4.11}, {"member": "GeO2 (P3_121)", "note": "The shift of VASP's values is 0.29 eV upwards.", "r²SCAN": -4.85, "rev-vdW-DF2": -4.68}], "agreement": {"margin": 0.1, "all methods": {"on_each_member's_sign": {"agree": 10, "disagree": 0}, "on_each_pair's_order": {"agree": 36, "disagree": 0, "too_close_to_tell": 4}}, "HSE06 against rev-vdW-DF2": {"on_each_member's_sign": {"agree": 9, "disagree": 0}, "on_each_pair's_order": {"agree": 34, "disagree": 0, "too_close_to_tell": 2}, "mean_difference": -0.264, "mean_absolute_difference_as_percent_of_the_mean_size": 14.9, "mean_absolute_difference_in_changes_between_members_as_percent_of_their_mean_size": 9.6}, "r²SCAN against rev-vdW-DF2": {"on_each_member's_sign": {"agree": 5, "disagree": 0}, "on_each_pair's_order": {"agree": 9, "disagree": 0, "too_close_to_tell": 1}, "mean_difference": -0.244, "mean_absolute_difference_as_percent_of_the_mean_size": 7.7, "mean_absolute_difference_in_changes_between_members_as_percent_of_their_mean_size": 4.9}, "r²SCAN+rVV10 against rev-vdW-DF2": {"on_each_member's_sign": {"agree": 5, "disagree": 0}, "on_each_pair's_order": {"agree": 7, "disagree": 0, "too_close_to_tell": 3}, "mean_difference": -0.298, "mean_absolute_difference_as_percent_of_the_mean_size": 29.8, "mean_absolute_difference_in_changes_between_members_as_percent_of_their_mean_size": 24.6}}}]}